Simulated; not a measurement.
{"formula": "MgBe2F6", "space_group": "C2/c", "property": "band gap", "method": {"name": "HSE06, without phonons or spin–orbit coupling, but for the values that name the coupling", "program": "dft"}, "notes": ["Coordinates of k are in the reciprocal axes of the conventional cell."], "values": {"band_gap_eV": 10.34, "gap_type": "indirect, but nearly direct", "valence_top_at": "zone-boundary point k = (1, 0, 0)", "conduction_bottom_at": "Γ", "least_direct_gap_eV": 10.36, "least_direct_gap_at": "Γ", "band_gap_with_spin_orbit_eV": 10.34}, "structure": {"cell": {"a": 9.374, "b": 8.615, "c": 5.141, "beta": 109.32}, "sites": [["Mg", "4e", 0, 0.1052, 0.25], ["Be", "8f", 0.1987, 0.416, 0.2363], ["F", "8f", 0.1211, 0.0698, 0.6479], ["F", "8f", 0.145, 0.2489, 0.2015], ["F", "8f", 0.1447, 0.4965, 0.4582]], "relaxed_in": "r²SCAN", "starting_structure": "a calculated one from the Alexandria database"}, "ground_state": {"method": "r²SCAN", "program": "dft", "energy_above_hull_meV_per_atom": 12, "band_gap_eV": 8.89, "magnetic_order": "none"}, "notes_on_the_results": {"notes": ["Spin–orbit coupling doesn't change the gap in r²SCAN on this structure, and so is taken not to change HSE06's."], "on_the_method": {"known_error": "In our tests on 19 halides to which it gave over 6 eV, HSE06 was 2 eV narrower than the measured gap on average."}}, "run_times": {"this_property": ["HSE06 single point with band energies (18 atoms, 30 k-points, bands at 4 k-points): 20 s on 16 vCPUs (Intel Xeon).", "r²SCAN+SOC single point with band energies (18 atoms, 48 k-points, with a search for the band edges over many further k-points): 12 s on 16 vCPUs (Intel Xeon).", "Together these used 8.5 vCPU-minutes.", "Of these, the runs added for a study of the band edges with spin–orbit coupling (methods run: r²SCAN+SOC) used 3.2 vCPU-minutes.", "A calculation may also rest on runs that weren't added for it."]}}